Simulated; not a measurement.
{"film": "amorphous In–Ga–Zn oxide (In:Ga:Zn = 10:1:1)", "defect": "an oxygen vacancy", "method": "Plane-wave PAW DFT in VASP 6.6.1, with the potentials In_d, Ga_d_GW, Zn, O and H, at 450 eV, in a periodic amorphous cell of about 72 metal atoms, made self-consistent at the one k-point (¼, ¼, ¼). Each run begins with a rough one in PBEsol, which in a charged cell gives a BRMIX warning, as it starts from neutral atoms. Every run is a single point at a structure that r²SCAN relaxed in our DFT code, in a cell that a learned potential had quenched. A defect's structure is a minimum from a search about one site. It needn't be the lowest there, nor its charge the stable one. The cell has one defect for about 100 O, and a uniform background cancels any charge. Its O are matched to the perfect film's by the least movement, which also names any vacant site, and a distance from the defect is from the nearest of that site and its H. r²SCAN and LAK are meta-GGAs, and HSE06 is a screened hybrid. A quadrupole coupling, as NMR sees it, is C_Q = eQV_zz/h, where V_zz is the largest principal value in size of the electric field gradient at the nucleus, with the atoms at rest and no spin. η is that tensor's asymmetry, from 0 to 1, and near 1 the sign of C_Q means little. Q is 2.85783 for ²H, −25.58 for ¹⁷O, 772 for ¹¹⁵In, 107 for ⁷¹Ga and 122 for ⁶⁷Zn, in mb (Pyykkö, Mol. Phys. 116, 1328, 2018), the last good to 8%. The cores are frozen, so their polarisation is left out. The atoms described are any H, any hydroxyl's O, the nearest metal to any H on metal and, where electrons are trapped, the nearby metal or pair of metals whose spheres gain most s electrons in r²SCAN. Beside an H, those must also match the metals that hold the electrons in our DFT code. If that leaves no O or no metal, the most changed one is added, which is that within 4 Å whose 1s level the defect moves most, up or down. In, Ga and Zn count as bonded to O within 2.65, 2.35 and 2.5 Å, and to H within 2.45, 2.2 and 2.25, and H to O within 1.3.", "film's_making": "The film is modelled by 7 cubic, periodic and stoichiometric cells of 177 atoms, with no surface and no hydrogen of their own. A learned potential cooled each from a melt, at 30 K/ps from 1,900 to 700 K, at no pressure. Most compositions were cooled more slowly, but those like this one then tend to crystallise. 1 more of this film's cells was dropped for beginning to crystallise. r²SCAN relaxed the cells to zero pressure, though a cube keeps a shear stress of about 1 GPa, and aged them: it put a vacancy (neutral, and +2) or a proton at each O, or a hydride beside each metal atom, relaxed, undid that and relaxed again, and kept any form that was over 0.04 eV lower with no O–O or metal–metal bond. A wider search can still find lower ones. A sputtered or ALD film isn't made so, and its structure may differ.", "known_errors": "Against PySCF's r²SCAN with all electrons in 11 small molecules, the gradients at In, Ga and Zn were on average 10 to 12% too small with the usual potentials, and 2 to 4% with semicore ones, which free the next s and p shells. With either they were about 4% too small at O, and 3% too large at H. In four cells of amorphous InGaZnO₄, semicore potentials raised In's by 10%, Ga's by 9% and Zn's by 4%. No value here is corrected for that. In five defects' cells with the usual potentials, a cutoff of 600 eV or four k-points moved an element's in r²SCAN by under 1% on average. No larger cell was tried, and no second code has repeated a film.", "lab_check": "Against seven measured couplings of Zn, Ga and O in crystalline oxides and hydroxides, r²SCAN's median miss was 20%, which misses our bar of 15%, LAK's 20% and HSE06's 18%. r²SCAN's were 20 to 26% too small at three Ga, 43% at the one Zn, and up to 17% too large at three O. With semicore potentials, which we tried afterwards, its median miss was 18%. We found none at In or H, or in a film.", "series": "Quadrupole couplings: oxygen vacancies in amorphous In–Ga–Zn oxide (In:Ga:Zn = 10:1:1)", "cell": {"name": "cell 2, site 75", "atoms_with_no_defect": "In60 Ga6 Zn6 O105", "side_Å": 13.31, "film's_density_g/cm³": 6.57}, "charge": "+2", "metals_about_the_vacant_site_in_the_perfect_film": "In2Ga", "atoms_within_4_Å_of_the_defect_or_described_below,_by_their_numbers_in_this_cell,_xyz_in_Å": "the vacant site: 0.00 0.00 0.00; In 56: -1.39 -1.50 -0.13; O 110: -2.00 0.37 0.45; In 52: 1.52 0.41 -1.56; Ga 63: -1.25 1.85 -0.39; O 129: 0.49 2.04 -0.86; O 88: 2.14 -1.27 -0.56; O 103: -0.34 -1.97 1.88; O 150: 0.00 -0.12 -3.00; O 147: -0.18 -3.12 -0.71; O 121: 3.13 1.08 -0.11; O 171: 0.74 2.27 2.31; O 104: -2.68 -0.99 -1.89; In 51: 1.56 -1.77 2.71; O 90: -1.82 3.08 0.86; O 101: -2.60 2.03 -1.62; Zn 68: -1.40 -1.08 3.32; In 48: 2.69 1.76 2.08; O 97: 3.05 -0.36 2.32; In 41: 2.01 -3.30 -0.61; O 153: -2.62 -2.81 0.85; Zn 67: -0.40 1.42 3.67; O 144: 0.47 -0.27 3.93", "about_this_form": ["The film doesn't go back once this defect is undone, so its changes include a lasting rearrangement."], "nuclei": [{"nucleus": "¹⁷O of atom 110", "is": "the most changed O within 4 Å", "neighbours_(and_how_many_O_each_metal_has)": "Ga at 1.86 Å (4 O), In at 2.05 Å (5 O), In at 2.28 Å (6 O), In at 2.57 Å (6 O)", "from_the_defect_Å": 2.08, "in_the_perfect_film": "In at 2.10 Å (6 O), Ga at 2.11 Å (5 O), In at 2.16 Å (6 O), In at 2.17 Å (6 O)", "moved_from_there_Å": 0.67, "in_the_perfect_film_in_r²SCAN": {"C_Q_MHz": 2.26, "η": 0.8}, "C_Q_MHz": {"r²SCAN": 4.5, "LAK": 4.27, "HSE06": 4.64}, "η": {"r²SCAN": 0.42, "LAK": 0.42, "HSE06": 0.44}}, {"nucleus": "¹¹⁵In of atom 56", "is": "the most changed metal within 4 Å", "neighbours": "O at 2.04, 2.05, 2.10, 2.24 and 2.32 Å; nearest metal In at 3.06 Å", "from_the_defect_Å": 2.05, "in_the_perfect_film": "O at 2.05, 2.05, 2.16, 2.26, 2.28 and 2.28 Å; nearest metal Ga at 3.01 Å", "moved_from_there_Å": 0.06, "in_the_perfect_film_in_r²SCAN": {"C_Q_MHz": -323, "η": 0.57}, "C_Q_MHz": {"r²SCAN": -249, "LAK": -245, "HSE06": -264}, "η": {"r²SCAN": 0.63, "LAK": 0.63, "HSE06": 0.61}}], "other_atoms_within_4_Å": {"columns": "the atom (and its neighbours), its distance from the defect in Å, C_Q in MHz in the perfect film in r²SCAN, the same here in r²SCAN, LAK and HSE06, and η here in r²SCAN", "rows": ["In 52 (5 O, was 6 O) 2.21 250 235 232 246 0.64", "Ga 63 (4 O, was 5 O) 2.26 16.4 -13.0 -13.1 -13.6 0.81", "O 129 (In2Ga, was In3Ga) 2.27 2.72 5.84 5.45 6.07 0.29", "O 88 (In3, was In3Ga) 2.55 -1.92 -4.16 -3.92 -4.36 0.89", "O 103 (In3Zn) 2.75 2.50 1.24 1.21 1.35 0.74", "O 150 (In3, was In4) 3.00 -1.02 5.18 4.70 5.50 0.67", "O 147 (In3, was In4) 3.20 -2.99 4.63 4.31 4.85 0.59", "O 121 (In3Ga) 3.32 1.97 1.37 1.23 1.46 0.76", "O 171 (In2Zn) 3.32 4.60 5.29 4.83 5.59 0.60", "O 104 (In3Zn) 3.43 4.42 4.52 4.29 4.72 0.35", "In 51 (5 O) 3.59 183 -121 -119 -126 0.62", "O 90 (In3Ga, was In2GaZn) 3.68 3.42 1.67 1.52 1.77 0.49", "O 101 (In3Ga) 3.68 2.30 2.30 2.11 2.40 0.53", "Zn 68 (4 O) 3.76 20.7 26.6 27.1 26.9 0.33", "In 48 (5 O) 3.83 -161 182 180 194 0.42", "O 97 (In4) 3.84 1.96 1.61 1.54 1.65 0.73", "In 41 (6 O) 3.91 -182 -334 -334 -351 0.49", "O 153 (In3, was In4) 3.93 2.05 3.73 3.37 4.00 0.13", "Zn 67 (4 O, was 5 O) 3.95 20.5 30.2 30.8 30.6 0.48", "O 144 (In2Zn2) 3.97 2.85 2.33 2.17 2.48 0.42"]}, "run_times": ["r²SCAN ground state, with core levels and field gradients, in VASP, 2 runs (176 to 177 atoms): 630 to 712 s each on 16 vCPUs (Intel Xeon).", "LAK ground state, with core levels and field gradients, in VASP (176 atoms): 904 s on 16 vCPUs (AMD EPYC).", "HSE06 ground state, with core levels and field gradients, in VASP (176 atoms): 3,083 s on 16 vCPUs (AMD EPYC)."]}